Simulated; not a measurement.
{"formula": "BiIn2GaS6", "space_group": "P2_1/m", "property": "point defect", "of": {"defect": "V on Ga's site"}, "method": {"name": "r²SCAN+rVV10 supercell at one k-point, searched from several starting structures in PBEsol, corrected for its size, and set against HSE06's band edges", "program": "VASP 6.6.1, with our DFT code for the band edges and the permittivity, and pydefect 0.10.1 for the correction", "known_error": "Twenty-nine levels of Ti to Cu, nearly all in tetrahedral semiconductors, were 0.2 eV from measured ones on average, but both in gaps of over 3.5 eV were 0.8 too high; formation energies were 0.5 eV off for Schottky and Frenkel pairs, nearly all in halides, and a like calculation of neutral oxygen vacancies was 0.8 eV off."}, "notes": ["Charges from +2 to −2 were calculated, in a supercell of 60 atoms whose images lie 11.2 Å apart. There, at one mean-value k-point, away from Γ, VASP relaxed 26 defect structures with PBEsol, and then, with r²SCAN+rVV10, the best at each charge that the defect held. A relaxation stops, often at its first step in the second functional, once it is predicted to gain under 4 meV more in the first or 8 meV in the second, and that gain is counted. One that runs out of steps may have up to 50 meV left. The size correction (after Kumagai and Oba) uses a static permittivity of 13 to 25 by axis.", "Where V has a partly filled d or f shell, its levels are less sure, since r²SCAN misplaces such a shell.", "The remaining notes are on the crystal's structure and ground state.", "Without spin–orbit coupling, the gap in r²SCAN+rVV10 of a compound of Pb, Bi or Po can be far wider than the real one, as it is in PbTe and Bi₂Te₃.", "With spin–orbit coupling a gap in r²SCAN+rVV10 is usually too narrow, so it needn't be nearer the real one than the gap without."], "caution": "Some of these results are doubtful; see the notes after them.", "structure": {"cell": {"a": 11.186, "b": 3.8, "c": 12.283, "beta": 116.81}, "sites": [["Bi", "2e", 0.0936, 0.25, 0.388], ["In", "2e", 0.2401, 0.25, 0.7764], ["In", "2e", 0.4498, 0.25, 0.3563], ["Ga", "2e", 0.6666, 0.25, 0.9058], ["S", "2e", 0.0109, 0.25, 0.7803], ["S", "2e", 0.2381, 0.25, 0.1309], ["S", "2e", 0.4584, 0.25, 0.7336], ["S", "2e", 0.6418, 0.25, 0.0769], ["S", "2e", 0.656, 0.25, 0.5688], ["S", "2e", 0.8593, 0.25, 0.396]], "relaxed_in": "r²SCAN+rVV10", "starting_structure": "a calculated one from the Materials Project"}, "values": {"host_band_gap_eV": 2.72, "stable_charges": [2, 1, 0, -1], "transition_levels": [{"charges": "+2/+1", "above_valence_band_eV": 0.92, "below_conduction_band_eV": 1.8}, {"charges": "+1/0", "above_valence_band_eV": 1.09, "below_conduction_band_eV": 1.63}, {"charges": "0/-1", "above_valence_band_eV": 2.37, "below_conduction_band_eV": 0.35}], "formation_energy_with_fermi_level_at_valence_band_top_eV": {"+2": -1.0, "+1": -0.08, "0": 1.01, "-1": 3.38}, "formation_energy_with_fermi_level_in_mid_gap_eV": 1.01, "growth_for_these_energies": {"favours_the_defect": "most", "chemical_potentials_from_elements_at_0_K_eV": {"V": -2.43, "Ga": -1.38}, "in_equilibrium_with": ["solid BiInS₃ (structure by analogy)", "solid In₂S₃ from the Materials Project", "solid V₃S₄ from the Materials Project", "solid GaV₄S₈ from the Materials Project"]}, "unpaired_electrons": {"+2": 0, "+1": 1, "0": 2, "-1": 3}, "capture_of_a_carrier": {"charge_before": 1, "captures": "electron", "zero_phonon_line_eV": 1.63, "relaxation_energy_eV": 0.51, "mean_phonon_energy_meV": 34, "huang_rhys_factor": 14.8, "classical_barrier_to_nonradiative_capture_eV": 0.62, "emission_peak_if_radiative_eV": 1.12, "emission_width_at_300_K_eV": 0.41}}, "ground_state": {"method": "r²SCAN+rVV10", "program": "our DFT code", "energy_above_hull_meV_per_atom": 0, "magnetic_order": "none"}, "notes_on_the_results": {"notes": ["Aligned by the mean electrostatic potential, HSE06's valence-band top lies 0.33 eV below r²SCAN+rVV10's, and its conduction-band bottom 0.17 eV above r²SCAN+rVV10's, whose gap is 2.22 eV with the supercell's settings. These values leave out spin–orbit coupling, which narrows the ground state's gap by 0.31 eV. Unless it is said below, a deep level stays put while those edges move, so its depth changes by that edge's shift.", "At a charge of +2, it has 4 S at 2.12 to 2.20 Å, where Ga had 4 S at 2.24 to 2.34 Å. At a charge of +1, with one unpaired electron and 84% of the atoms' spin on one V, it has 4 S at 2.20 to 2.25 Å, where Ga had 4 S at 2.24 to 2.34 Å. At a charge of 0, with two unpaired electrons and 89% of the atoms' spin on one V, it has 4 S at 2.27 to 2.33 Å, where Ga had 4 S at 2.24 to 2.34 Å. At a charge of −1, with three unpaired electrons and 86% of the atoms' spin on one V, it has 4 S at 2.33 to 2.43 Å, where Ga had 4 S at 2.24 to 2.34 Å.", "At a charge of +1 the defect can capture an electron from the conduction-band bottom, which frees 1.63 eV. The atoms then move, by 2.3 amu^½ Å in mass-weighted distance, and give 0.51 eV to phonons, so the emission peaks at 1.12 eV. Of that relaxation, 0.15 eV is the correction for the cell's size, mostly for the ions' polarisation beyond it. The motion and its forces are only those within the cell. By the forces that set off that motion, the phonons' mean energy is 34 meV, and so the Huang–Rhys factor is 15. That makes the band 0.31 eV wide at half its height in the cold, and 0.41 eV at 300 K. The two states' parabolas cross 0.62 eV up, which is the classical barrier to capture without light. Any error in HSE06's gap passes into these energies. Stiff modes rule the phonons' mean energy, so the Huang–Rhys factor is a lower bound. This isn't the light of a transition within V's own d or f shells, which wasn't calculated. In our tests in GaN, this method's emission peaks were 0.15 to 0.9 eV too low.", "These numbers aren't settled, and are only for information. With the Fermi level at the valence-band top, the formation energy came out at 8.03 eV at a charge of −2.", "With the Fermi level less than 0.50 eV above the valence-band top its energy is below zero, so it would form until it had pushed the Fermi level back.", "The charge +1 is stable by only 0.08 eV, which is within this method's error, so it may not be stable at all. Only the nearest neighbours are listed, so longer bonds may be left out. In such a compound of Bi, HSE06's gap may be too wide as well as too narrow, and the levels' depths err with it. The edges' error also passes into the formation energies of charged states, and of those with a shallow or localised carrier."]}, "run_times": {"this_property": ["Our DFT code, r²SCAN single point, 2 runs (20 atoms): 8 s (24 k-points) and 22 s (84 k-points) on 4 vCPUs (AMD EPYC 9R45).", "Our DFT code, r²SCAN single point with band energies, 5 runs (20 atoms): from 17 s (24 k-points, bands at 45 k-points) to 27 s (24 k-points, bands at 57 k-points) on 4 vCPUs, summing to 1.8 min.", "Our DFT code, HSE06 single point with band energies (20 atoms, 20 k-points, bands at 5 k-points): 2.4 min on 32 vCPUs (AMD EPYC).", "Our DFT code, r²SCAN DFPT Γ-point phonons, permittivity and Born charges with their ground state (20 atoms, 40 k-points, further k-points of its own for the field's response): 2.2 min on 16 vCPUs (Intel Xeon).", "pydefect, finite-size charge corrections, 25 runs: 2 to 3 s each on 4 vCPUs, summing to 63 s.", "Its runs, timed or not, include those on the perfect crystal, and any on an element, but not those behind its hull of competing phases."]}}